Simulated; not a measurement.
{"formula": "K3BAs2", "space_group": "C2/c", "property": "point defect", "of": {"defect": "interstitial K"}, "method": {"name": "HSE06 supercell at one k-point, with the atoms held where r²SCAN+rVV10 left them after a search in PBEsol, and corrected for its size", "program": "VASP 6.6.1, with our DFT code for the band gap and the permittivities, and pydefect 0.10.1 for the correction"}, "notes": ["Charges from +1 to −1 were calculated, in a supercell of 48 atoms whose images lie 10.5 Å apart. There, at one mean-value k-point, away from Γ, VASP relaxed seven defect structures with PBEsol, and then, with r²SCAN+rVV10, the best at each charge that the defect held. A relaxation stops, often at its first step in the second functional, once it is predicted to gain under 4 meV more in the first or 8 meV in the second, and that gain is counted. One that runs out of steps may have up to 50 meV left. The size correction (after Kumagai and Oba) uses a static permittivity of 6.6 to 11.4 by axis.", "Only its likeliest places were calculated, so a lower one may have been missed. Only the nearest neighbours are listed, so longer bonds may be left out.", "A shallow level's depth isn't the hybrid's own, since the model takes its mass and permittivity from the study in r²SCAN.", "The remaining notes are on the crystal's structure and ground state.", "The gap in r²SCAN+rVV10 is typically 20 to 30% too narrow, by our tests."], "caution": "Some of these results are doubtful; see the notes after them.", "values": {"host_band_gap_eV": 2.1, "stable_charges": [1, 0], "transition_levels": [{"charges": "+1/0", "above_valence_band_eV": 1.96, "below_conduction_band_eV": 0.14, "kind": "shallow donor"}]}, "structure": {"cell": {"a": 9.483, "b": 8.987, "c": 9.194, "beta": 111.88}, "sites": [["K", "4e", 0, 0.1475, 0.25], ["K", "8f", 0.2025, 0.4467, 0.982], ["B", "4e", 0, 0.7838, 0.25], ["As", "8f", 0.1324, 0.2214, 0.6424]], "relaxed_in": "r²SCAN+rVV10", "starting_structure": "a calculated one from the Materials Project"}, "ground_state": {"method": "r²SCAN+rVV10", "program": "our DFT code", "energy_above_hull_meV_per_atom": 0, "magnetic_order": "none"}, "notes_on_the_results": {"notes": ["VASP then ran HSE06 on two of the defect's structures and on the perfect cell, with the atoms held. Those are the states that were stable in r²SCAN or might become so, and the hybrid hasn't tested any other charge. The valence-band top is the perfect cell's highest level, moved by r²SCAN's step from its k-point to the true top, and the gap of 2.1 eV is HSE06's by our DFT code.", "As the Fermi level rises through the gap, the defect's charge goes from +1 to 0. (+1/0) is shallow: no deeper state of its electron was found, and a hydrogen-like model with a calculated band mass of 0.64 free-electron masses binds it by roughly 0.14 eV. No negative state was found to be stable in the gap.", "Counting from the valence-band top, the study from r²SCAN+rVV10's energies, in the same gap, has (+1/0) shallow, about 0.14 eV from the conduction-band bottom by a hydrogen-like model.", "At a charge of +1, it has 4 K at 3.06 to 3.62 Å, 1 B at 3.15 Å and 4 As at 3.33 to 3.53 Å.", "In HSE06 some of the charge is in a band at a charge of 0, so that state is left out.", "These further numbers aren't settled. A state at a charge of 0 isn't counted, since some of the charge is in a band. If it is counted, then by HSE06's own states, at +1 and 0, (+1/0) lies 0.09 eV below the conduction-band bottom. The energy of so spread an electron depends on the cell. At its one k-point, the perfect crystal's lowest empty level lies 0.22 eV above the conduction-band bottom, and the electron gains up to 0.09 eV by exchange with itself."], "on_the_method": {"known_error": "This sort of defect wasn't checked systematically, but donors' levels deeper than 0.1 eV were 0.3 eV from measured ones on average, and anion vacancies' 0.5 eV."}}, "run_times": {"this_property": ["Our DFT code, r²SCAN single point, 2 runs (12 atoms): 8 s (32 k-points) and 21 s (128 k-points) on 4 vCPUs (AMD EPYC).", "Our DFT code, r²SCAN single point with band energies (12 atoms, 32 k-points, bands at 72 k-points): 10 s on 16 vCPUs (AMD EPYC).", "Our DFT code, r²SCAN single point with band energies, 2 runs (12 atoms, 32 k-points): 11 s (bands at 15 k-points) and 15 s (bands at 21 k-points) on 4 vCPUs (AMD EPYC).", "Our DFT code, HSE06 single point with band energies (12 atoms, 45 k-points, bands at 4 k-points): 2.8 min on 16 vCPUs (AMD EPYC).", "Our DFT code, r²SCAN single point with band energies (12 atoms, 75 k-points, bands at 4 k-points): 11 s on 4 vCPUs (AMD EPYC).", "Our DFT code, r²SCAN DFPT Γ-point phonons, permittivity and Born charges with their ground state (12 atoms, 45 k-points, further k-points of its own for the field's response): 36 s on 16 vCPUs (AMD EPYC).", "pydefect, finite-size charge corrections, 8 runs: 2 to 3 s each on 4 vCPUs (AMD EPYC), summing to 18 s.", "Its runs, timed or not, include those on the perfect crystal, and the semilocal search for the defect's structures."]}}